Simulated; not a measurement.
{"formula": "Zr2BBr2", "space_group": "R-3m", "property": "relaxed structure and formation energy", "method": {"name": "r²SCAN+rVV10", "program": "dft", "known_error": "On layered crystals in our tests, it missed measured formation enthalpies by 0.08 eV per atom and volumes by 1.9% on average. Its competing phases and elements may have used any of our builds. Put on one zero, their energies agreed within 0.13 meV per atom in nine of ten, but about one magnetic run in fifty ended in another state."}, "notes": ["The hull is built from a list of measured and predicted phases of these elements, in the same method. Most of those were relaxed by a learned potential and then loosely by DFT, which in a few left the potential's cell as it was.", "In our tests the cohesive energies of 22 transition metals missed by 0.4 eV per atom on average, and a compound carries its elements' errors in proportion.", "The states at the Fermi level are averaged over about 0.1 eV.", "Our list of phases has no other structure of this formula, so none was compared."], "structure": {"cell": {"a": 3.568, "c": 28.635}, "sites": [["Zr", "6c", 0, 0, 0.3776], ["B", "3a", 0, 0, 0], ["Br", "6c", 0, 0, 0.2231]], "relaxed_in": "r²SCAN+rVV10", "before_relaxation": {"source": "a calculated one from the Alexandria database", "space_group": "R-3m", "cell": {"a": 3.588, "c": 31.73}, "sites": [["Zr", "6c", 0, 0, 0.3734], ["B", "3a", 0, 0, 0], ["Br", "6c", 0, 0, 0.2332]]}}, "values": {"formation_energy_eV_per_atom": -1.352, "energy_above_hull_meV_per_atom": 0, "cohesive_energy_eV_per_atom": 5.6, "band_gap_eV": 0.0, "states_at_fermi_level_per_eV_per_atom": 0.24, "unenhanced_sommerfeld_coefficient_mJ_per_K2_per_mol_of_atoms": 0.57, "density_g_per_cm3": 5.57, "volume_Å3_per_atom": 21.04, "magnetic_order": "none", "dimensions_of_bonding": 2, "is_polar": false, "nearest_neighbours_Å": {"Zr–B": 2.42, "Zr–Br": 2.8}, "neighbours": {"Zr": "3 B at 2.42 Å, 3 Br at 2.80 Å and 3 Zr at 3.27 Å [ZrB₃Br₃ octahedron, angles 79 to 95°]", "B": "6 Zr at 2.42 Å", "Br": "3 Zr at 2.80 Å"}, "lowest_mixture_of_other_formulas": [{"formula": "Zr4BBr6", "space_group": "Pbam", "share_of_atoms": 0.733, "formation_energy_eV_per_atom": -1.462, "structure_is_by_analogy": true}, {"formula": "ZrB2", "space_group": "P6/mmm", "share_of_atoms": 0.2, "formation_energy_eV_per_atom": -1.085, "structure_is_from": "the Materials Project"}, {"formula": "Zr", "share_of_atoms": 0.067}], "energy_above_that_mixture_meV_per_atom": -63}, "notes_on_the_results": {"notes": ["DFT reaches this structure both by itself and after a learned potential has taken the relaxation's first steps. No distortion of lower symmetry was looked for, except any that an order of spins or orbitals brings, so the crystal may be unstable against one.", "Through its 3 Br, Zr shares corners with 6 Zr (Zr–Br–Zr 79°). That count leaves out B.", "The strongest bonds, judged by their lengths, form layers, and the shortest contact between those is Br–Br at 3.83 Å.", "The formation energy is relative to ω-Zr (lower in r²SCAN+rVV10 than its usual form), α-rhombohedral B and solid Br₂.", "The relaxed crystal is itself among the listed phases, one from Alexandria.", "No lower state came from starting with parallel or opposed spins."]}, "run_times": {"relaxation_and_ground_state": ["The learned potential PET-MAD, first guess at the structure, which DFT may not use (5 atoms): 9 s on 4 vCPUs (AMD EPYC).", "r²SCAN+rVV10 single point, 9 runs: from 8 s (5 atoms, 100 k-points, spin-polarised) to 18 s (5 atoms, 432 k-points, spin-polarised, light settings) on 4 vCPUs (Intel Xeon), summing to 1.8 min.", "r²SCAN+rVV10 single point, 2 runs (10 atoms, 196 k-points, spin-polarised, light settings): 3 to 13 s each on 16 vCPUs.", "r²SCAN+rVV10 relaxation, 3 runs (5 atoms): from 12 s (128 k-points, 6 steps) to 19 s (432 k-points, 7 steps) on 4 vCPUs (Intel Xeon), summing to 43 s.", "r²SCAN+rVV10 relaxation (5 atoms, 1,024 k-points, 6 steps): 10 s on 16 vCPUs (Intel Xeon).", "r²SCAN+rVV10 single point with band energies (5 atoms, 512 k-points, bands at 267 k-points): 6 s on 16 vCPUs (Intel Xeon).", "Together these used 19 vCPU-minutes."]}}